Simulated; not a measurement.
{"formula": "FeRh4Zn3", "space_group": "Pmmm", "property": "altermagnetism and spin splitting", "method": {"name": "r²SCAN", "program": "dft", "known_error": "Its classing of a given order agreed with a second analysis for all 137 antiferromagnets in our tests, so it is as sure as the calculated order and structure."}, "notes": ["The remaining notes are on the crystal's structure and ground state.", "r²SCAN puts the magnetic metals Cr, Fe and Co too low in energy beside many of their compounds, so one that has been made can seem unstable, most of all where that element is among its competing phases.", "r²SCAN can give a metal moments that are too large, or that the real one lacks, and can choose the wrong order."], "values": {"is_altermagnet": false, "largest_spin_moment_within_a_sphere_μB": 3.44}, "structure": {"cell": {"a": 3, "b": 4.219, "c": 8.419}, "sites": [["Fe", "1a", 0, 0, 0], ["Rh", "1f", 0.5, 0.5, 0], ["Rh", "1h", 0.5, 0.5, 0.5], ["Rh", "2s", 0.5, 0, 0.2453], ["Zn", "1c", 0, 0, 0.5], ["Zn", "2r", 0, 0.5, 0.2507]], "relaxed_in": "r²SCAN", "starting_structure": "a calculated one from the Alexandria database"}, "ground_state": {"method": "r²SCAN", "program": "dft", "energy_above_hull_meV_per_atom": 13, "magnetic_order": "antiferromagnetic"}, "notes_on_the_results": {"notes": ["In the calculated order, spins are parallel out to 7.33 Å, and opposed in all of the Fe–Fe pairs at 8.42 Å and in none at 8.44 Å. The real crystal's pattern can be another.", "It isn't an altermagnet, since a translation takes one spin's atoms to the other's, which makes the two spins' bands the same at every k-point. None of the orders that were searched is one."]}}